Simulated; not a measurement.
{"formula": "Ba5PdAu2N", "space_group": "Cmc2_1", "property": "Bader charges", "method": {"name": "r²SCAN, with Bader's analysis of the density", "program": "our DFT code", "known_error": "In our tests on over 100 crystals, our DFT code's and VASP's mean charges of an element differed by 0.01 e in the median, and by about 0.3 e at most, in perchlorates, where our DFT code's match a calculation with all the electrons."}, "notes": ["Sites are numbered by element in the order of the structure's list, and are given only where an element's atoms differ by 0.05 e or more.", "A Bader charge is not an oxidation state: in a salt it's usually smaller, and in an alloy it also counts how the atoms share the space.", "Our own script averages the atoms' charges, and gives any maximum of the density on a bond between two like atoms of a non-metal or metalloid to those atoms.", "Electrons between the atoms, as in an electride, count as an atom's unless the density has a maximum there.", "The values leave out spin–orbit coupling."], "values": {"mean_charges_e": {"Ba": 1.18, "Pd": -1.44, "Au": -1.34, "N": -1.79}, "charges_of_unlike_sites_e": {"Ba1": 1.15, "Ba2": 1.25, "Ba3": 1.18, "Ba4": 1.13, "Ba5": 1.21, "Au1": -1.3, "Au2": -1.39}, "mean_basin_volumes_Å3": {"Ba": 30.8, "Pd": 39.9, "Au": 44.4, "N": 22.2}}, "structure": {"cell": {"a": 4.645, "b": 19.05, "c": 13.78}, "sites": [["Ba", "4a", 0, 0.0144, 0], ["Ba", "4a", 0, 0.1263, 0.2261], ["Ba", "4a", 0, 0.1611, 0.6093], ["Ba", "4a", 0, 0.2241, 0.906], ["Ba", "4a", 0, 0.461, 0.2556], ["Pd", "4a", 0, 0.2953, 0.2526], ["Au", "4a", 0, 0.3562, 0.5415], ["Au", "4a", 0, 0.3958, 0.9154], ["N", "4a", 0, 0.0206, 0.6683]], "relaxed_in": "r²SCAN", "starting_structure": "a calculated one from the Alexandria database"}, "ground_state": {"method": "r²SCAN", "program": "our DFT code", "energy_above_hull_meV_per_atom": 64, "magnetic_order": "none"}, "run_times": {"this_property": ["Our DFT code, r²SCAN single point with Bader charges (18 atoms, 180 k-points): 28 s on 16 vCPUs (AMD EPYC)."]}}